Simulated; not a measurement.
{"formula": "BaGaUO5", "space_group": "C2/c", "property": "magnetic ground state among collinear orders", "method": {"name": "r²SCAN+U (U = 1 eV on uranium)", "program": "dft", "known_error": "On oxides and halides of Ce and uranium we have tested it on only two measured magnets, which are too few to give its error."}, "notes": ["The moments are spins alone, and a site's is that within a sphere whose radius is about 0.4 of its atom's shortest bond.", "The values with spin–orbit coupling rest on a further run, with no atom moved and the spins started along c. All the others leave it out. A small change in an actinide's spin doesn't show that the coupling matters little.", "The moments on uranium are the spins alone, without the orbital moment, which opposes the spin and is usually as large or larger. The real moments on uranium, and their order, may be quite different, or they may vanish.", "In our tests on UO₂, CeO₂ and CeF₃, the gap in r²SCAN+U was about 1 to 3 eV too narrow (against the measured gaps in Chen and Kaltsoyannis, J. Phys. Chem. C 126, 11426, 2022; Lukens et al., Chemical Science, 2023; and Itoh et al., Journal of Luminescence, 2009).", "With spin–orbit coupling a gap in r²SCAN+U is usually too narrow, so it needn't be nearer the real one than the gap without."], "caution": "Some of these results are doubtful; see the notes after them.", "structure": {"cell": {"a": 7.282, "b": 9.84, "c": 7.938, "beta": 113.13}, "sites": [["Ba", "4e", 0, 0.3363, 0.25], ["Ga", "4e", 0, 0.6869, 0.25], ["U", "4a", 0, 0, 0], ["O", "4e", 0, 0.0719, 0.25], ["O", "8f", 0.0943, 0.204, 0.6098], ["O", "8f", 0.193, 0.4319, 0.9041]], "relaxed_in": "r²SCAN+U (U = 1 eV on uranium)", "starting_structure": "a calculated one from the Alexandria database"}, "values": {"magnetic_order": "antiferromagnetic", "kind_of_order_is_decided_in_this_method": true, "net_moment_μB_per_formula_unit": 0.0, "site_moments_μB": {"U": [0.89, -0.89]}, "with_spin_orbit": {"sizes_of_spin_moments_μB": {"U": 0.83}}, "without_it_on_the_same_k_points": {"sizes_of_spin_moments_μB": {"U": 0.89}}, "list_of_orders": [{"order": "spins opposed in all of the U–U pairs at 3.97 Å and all at 6.12 Å", "energy_meV_per_magnetic_atom": -3.0}, {"order": "the ground state's order (spins opposed in all of the U–U pairs at 3.97 Å and none at 6.12 Å)", "energy_meV_per_magnetic_atom": -3.0}, {"order": "spins opposed in all of the U–U pairs at 3.97 Å and half at 6.12 Å", "energy_meV_per_magnetic_atom": -2.8}, {"order": "spins opposed in half of the U–U pairs at 3.97 Å and all at 6.12 Å", "energy_meV_per_magnetic_atom": -1.6}, {"order": "parallel spins", "energy_meV_per_magnetic_atom": 0}]}, "ground_state": {"method": "r²SCAN+U", "program": "dft", "energy_above_hull_meV_per_atom": 24}, "notes_on_the_results": {"notes": ["By their coarse meshes of k-points, the list's energies can be several meV off.", "Spins are opposed in all of the U–U pairs at 3.97 Å. The spins form alternating (001) layers, 3.6 Å apart. The pairs that O bridges at over 140° are U–O–U at 3.97 Å (141°), all opposed.", "This is the lowest state found from nine collinear starts. The list's distances and energies, per U, are from rougher runs with fewer k-points, on the structure relaxed from parallel spins. With the full k-points, and relaxed only where that promised a gain, this state lies 3.0 meV per U below parallel spins. Relaxing this order promised next to no gain, so its structure is the one to which the parallel start relaxed. The order that is lowest in the list has no final run to set against this one, so the pattern of the opposed spins is in doubt. The list leaves out further states, from −1.4 up.", "The electrons with a U may settle in several states, and this is the lowest that a search found in this cell."]}}